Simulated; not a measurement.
{"formula": "PdPtAgZn", "space_group": "P4mm", "property": "surface energy and work function", "of": {"face": "(1 0 0)", "terminations": ["PdPt, with AgZn at 1.45 Å beneath it as cut", "AgZn, with PdPt at 1.45 Å beneath it as cut"]}, "method": {"name": "r²SCAN on a slab", "program": "dft", "known_error": "In our r²SCAN tests, work functions were 0.2 eV too low on average and up to 0.7 (37 faces of 16 crystals), and five elements' mean surface energies within 21% of measurement; compounds' are untested."}, "notes": ["The surface stress is rough: in our test on one face of a metal, it went from 0.8 to 1.9 N/m with the mesh and the thickness.", "The cut breaks 9.6 Pd–Ag (2.84 Å), 9.6 Pd–Zn (2.60 Å), 9.6 Pt–Ag (2.87 Å), 9.6 Pt–Zn (2.61 Å), 4.8 Ag–Ag (2.90 Å), 4.8 Pd–Pd (2.90 Å), 4.8 Pt–Pt (2.90 Å) and 4.8 Zn–Zn (2.90 Å) bonds per nm², for the two new faces together.", "The slab's two sides differ, so its energy and stress are their means, and any pair of numbers is in the order of the terminations.", "The slab is bare and stoichiometric. A learned potential (PET-OMat) chose its cut and starting positions, from which r²SCAN relaxed it, with its middle held. A reconstruction may have been missed, and no other thickness was tried.", "The values leave out spin–orbit coupling."], "values": {"mean_surface_energy_J_per_m2": 1.65, "work_function_eV": [4.52, 4.1], "mean_tensile_surface_stress_averaged_over_directions_N_per_m": 0.9, "outer_atoms_move_out_from_slab_middle_A": [{"Pd": -0.08, "Pt": -0.23}, {"Ag": -0.04, "Zn": -0.1}]}, "structure": {"cell": {"a": 2.897, "c": 7.178}, "sites": [["Pd", "1a", 0, 0, 0], ["Pt", "1a", 0, 0, 0.4472], ["Ag", "1b", 0.5, 0.5, 0.7264], ["Zn", "1b", 0.5, 0.5, 0.2227]], "relaxed_in": "r²SCAN", "starting_structure": "a calculated one from the Alexandria database", "slab": {"atoms": 20, "thickness_A": 14.5, "surface_cell": {"a": 2.9, "b": 7.18, "gamma": 90.0}}}, "ground_state": {"method": "r²SCAN", "program": "dft", "energy_above_hull_meV_per_atom": 12, "magnetic_order": "none"}, "notes_on_the_results": {"notes": ["Another cut of this face gives 1.58 J/m²."]}, "run_times": {"this_property": ["The learned potential PET-OMat, first guess at the structure, which DFT may not use (4 atoms): 10 s on 4 vCPUs (Intel Xeon).", "The learned potential PET-OMat, screening and relaxations of candidate slabs, 4 runs (at most 112 atoms): from 23 s (1 face) to 2.6 min (14 faces) on 16 vCPUs (AMD EPYC), summing to 4.3 min.", "r²SCAN relaxation in a fixed cell, 2 runs (8 atoms, 169 k-points, cell with vacuum): 42 s (3 steps) and 44 s (4 steps) on 4 vCPUs (Intel Xeon).", "r²SCAN relaxation in a fixed cell, 4 runs (cell with vacuum): from 26 s (20 atoms, 78 k-points, 5 steps) to 86 s (48 atoms, 39 k-points, 4 steps) on 16 vCPUs, summing to 3.9 min.", "r²SCAN single point, 7 runs: from 51 s (8 atoms, 361 k-points, cell with vacuum) to 3.5 min (8 atoms, 1,900 k-points) on 4 vCPUs (Intel Xeon), summing to 12 min.", "r²SCAN single point, 4 runs (cell with vacuum): from 35 s (24 atoms, 133 k-points) to 99 s (48 atoms, 76 k-points) on 16 vCPUs, summing to 4.2 min.", "Together these used 4.2 vCPU-hours.", "These runs were for 6 cuts of its faces together."]}}